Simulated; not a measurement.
{"formula": "V2NiPd", "space_group": "P4/mmm", "property": "Bader charges", "method": {"name": "r²SCAN, with Bader's analysis of the density", "program": "our DFT code", "known_error": "In our tests on over 100 crystals, our DFT code's and VASP's mean charges of an element differed by 0.01 e in the median, and by about 0.3 e at most, in perchlorates, where our DFT code's match a calculation with all the electrons."}, "notes": ["A Bader charge is not an oxidation state: in a salt it's usually smaller, and in an alloy it also counts how the atoms share the space.", "Our own script averages the atoms' charges, and gives any maximum of the density on a bond between two like atoms of a non-metal or metalloid to those atoms.", "Electrons between the atoms, as in an electride, count as an atom's unless the density has a maximum there.", "The remaining notes are on the crystal's structure and ground state.", "r²SCAN can give a metal moments that are too large, or that the real one lacks, and can choose the wrong order."], "values": {"mean_charges_e": {"V": 0.89, "Ni": -0.88, "Pd": -0.9}, "mean_basin_volumes_Å3": {"V": 10.5, "Ni": 14.0, "Pd": 16.9}}, "structure": {"cell": {"a": 2.634, "c": 7.485}, "sites": [["V", "2g", 0, 0, 0.2341], ["Ni", "1c", 0.5, 0.5, 0], ["Pd", "1d", 0.5, 0.5, 0.5]], "relaxed_in": "r²SCAN", "starting_structure": "a calculated one from the Alexandria database"}, "ground_state": {"method": "r²SCAN", "program": "our DFT code", "energy_above_hull_meV_per_atom": 64, "magnetic_order": "antiferromagnetic"}, "run_times": {"this_property": ["Our DFT code, r²SCAN single point with Bader charges (8 atoms, 1,944 k-points, spin-polarised): 29 s on 16 vCPUs (AMD EPYC)."]}}